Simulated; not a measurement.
{"formula": "EuHfSb2", "space_group": "R-3m", "property": "band gap", "method": {"name": "HSE06, without phonons or spin–orbit coupling", "program": "dft", "known_error": "In our tests HSE06 closed several narrow gaps, of up to 0.3 eV, and an optical one of 0.75 eV. A zero can also be false where the real crystal has a lower symmetry."}, "notes": ["The run keeps the crystal's symmetry, so it could miss a gap that needs orbitals or charges to order.", "The remaining notes are on the crystal's structure and ground state.", "r²SCAN puts Eu's filled 4f levels too high, which narrows the gap of a compound of divalent Eu or closes it, and its volume can be 5% too small."], "caution": "The crystal's structure or ground state is in some doubt; see the notes after the results.", "values": {"band_gap_eV": 0.0}, "structure": {"cell": {"a": 4.239, "c": 21.822}, "sites": [["Eu", "3a", 0, 0, 0], ["Hf", "3b", 0, 0, 0.5], ["Sb", "6c", 0, 0, 0.2403]], "relaxed_in": "r²SCAN+rVV10", "starting_structure": "a calculated one from the Alexandria database"}, "ground_state": {"method": "r²SCAN+rVV10", "program": "dft", "energy_above_hull_meV_per_atom": 0, "band_gap_eV": 0.0, "band_gap_with_spin_orbit_eV": 0.0, "magnetic_order": "antiferromagnetic"}, "notes_on_the_results": {"notes": ["The remaining notes are on the crystal's structure and ground state.", "Spin–orbit coupling takes the ground state's density of states at the Fermi level from 0.36 to 0.57 per eV per atom. So large a change may come from a sharp peak, and is then unreliable.", "r²SCAN+rVV10 can choose the wrong magnetic order in a metal."]}, "run_times": {"this_property": ["HSE06 single point with band energies (8 atoms, 100 k-points, bands at 6 k-points, spin-polarised): 2.9 min on 16 vCPUs (Intel Xeon).", "HSE06 single point with band energies (8 atoms, 100 k-points, bands at 6 k-points, spin-polarised): 88 s on 32 vCPUs (Intel Xeon).", "PBEsol+U single point, 2 runs (8 atoms, 16 k-points, spin-polarised): 9 to 10 s each on 4 vCPUs (Intel Xeon).", "PBEsol+U search for the lowest filling of the orbitals (8 atoms, 16 k-points, spin-polarised, light settings): 16 s on 4 vCPUs (Intel Xeon).", "Together these used 95 vCPU-minutes."]}}